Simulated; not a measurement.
{"step": "cyclo[C(CHC)CCHCHCH]* → cyclo[CCCHCHCH]* + CHC*", "face": "RuAl(100)", "about": "Part of a network of reactions for the thermal atomic layer deposition of RuAl on itself. The slab was cut from the crystal at rev-vdW-DF2's lattice (a = 2.993 Å), and is 8.8 Å thick, with its lowest 57% of atoms held and Al outermost. In rev-vdW-DF2 it had the lowest surface energy of 8 endings of 5 low-index faces that aren't polar, each in its smallest cell, at chemical potentials midway between those of the film's equilibria with its two neighbouring solids. In rev-vdW-DF2's tests of this slab with Cl, CO and an adatom, a finer k-mesh than the energies' moved an energy of adsorption by up to 0.02 eV (0.9%), a wider cell (where the site was the same) by 0.02 eV (0.9%), and more held layers by 0.02 eV (1.2%), where the percentages are of those energies' mean size.", "method": "Plane-wave PAW DFT in our DFT code. rev-vdW-DF2 made the structures and vibrations, from starts that learned potentials proposed, and r²SCAN+rVV10, optB88-vdW and RPBE are single points on those structures. optB88-vdW is close kin to rev-vdW-DF2, so their agreement shows little, and RPBE has no dispersion, so it binds large fragments too weakly. A star marks what is adsorbed. Each fragment is alone in its cell on a clean face, where a film that grows is crowded and rough. Energies are electronic, with no zero-point energy unless they say so. The slab is Al48Ru36, with its lowest 48 atoms held, in a cell of 1.07 nm² by 27.5 Å, with a dipole correction. Its k-mesh is 2×2 shifted for structures and 3×3 for energies, which are extrapolated from a Gaussian smearing of 0.2 eV. Each energy had a search for lower electronic states. rev-vdW-DF2's also tested for a magnet, and the other methods have spin only where it found one. Wavenumbers are with the slab held still, so by the reduced mass the stretch of a bond to one of its atoms is too low, by up to about half where that atom is much the lighter. Reactants and products are each at their lowest found, and apart, from runs that aren't among those timed here. Atoms count as bonded within 1.22 times the sum of their covalent radii plus 0.1 Å, and hollows of different stacking aren't told apart.", "search": "The learned potential PET-MAD began 18 scans and 40 guesses with the bonds half made, and refined the lowest, which it also tried at 24 other places. Another learned potential climbed from 32 copies of the lowest tops. DFT tried 3 of the lowest paths, and a lower one may exist. Moves between sites and conformers are taken to be faster than the step. One calculator jumped between all these structures, which is the likely cause of any warning on its trajectory's energy.", "known_errors": ["Against 15 barriers of small molecules on Ru, Rh, Ir and NiAl, derived from measurements (three are those of functionals that match molecular beams, one of them RPBE), the mean absolute error was 0.41 eV (46% of the mean size) in rev-vdW-DF2, 0.50 (55%) in r²SCAN+rVV10, 0.35 (39%) in optB88-vdW and 0.16 (18%) in RPBE. On average rev-vdW-DF2 put the 7 from the gas 0.56 eV (77%) too low, the 5 splittings on the surface 0.29 eV (31%) too low and the 3 recombinations 0.28 eV (22%) too high. In rev-vdW-DF2, 29 differences between them of over 0.2 eV (0.87 on average) were 58% off, and 86% had the right sign. So rev-vdW-DF2 missed our pass mark (0.2 eV and 25%, with differences under 50% off and 85% right in sign). RPBE met it. Trends between faces are barely tested. No measured case had a halogen, a precursor or a large ligand, or was on Mo or a silicide.", "A random 162 steps were searched again on PET-MAD alone, about three times as hard and from another seed. In rev-vdW-DF2 its top was over 0.1 eV lower (about 14% of a typical barrier) in 24, and that much higher in 11. Only 10 of the lower ones were converged saddles that lead to the products, and those were at most 0.5 eV lower.", "As a test of the program alone, VASP made r²SCAN+rVV10 single points on the same structures for 1099 steps of smaller fragments without spin. Its barriers differed from our DFT code's by a mean 0.004 eV (0.6% of their mean size), and by at most 0.03."], "outcome": "The top is a saddle that was converged on DFT's forces, with a negative curvature along its mode. DFT relaxations from its two sides gave the structures before and after it. Those could stop at 0.05 eV/Å, so either may be a shelf and no true minimum.", "top_above_the_reactants_eV": {"rev-vdW-DF2": 1.32, "r²SCAN+rVV10": 1.21, "optB88-vdW": 1.36, "RPBE": 1.47, "range": "0.26 eV, 19% of their mean size (0.15 eV without RPBE)"}, "reaction_energy_eV": {"rev-vdW-DF2": 0.14, "r²SCAN+rVV10": 0.14, "optB88-vdW": 0.12, "RPBE": 0.11, "range": "0.03 eV, 24% of their mean size (0.02 eV without RPBE)", "signs": "agree"}, "rates": {"about": "By transition-state theory, at kT/h over the highest in free energy of the top and the two sides, with no tunnelling, diffusion or count of equivalent paths. Where two fragments meet, a constant is per site, and is to be multiplied by both coverages. The adsorbate's atoms vibrate harmonically on a rigid slab, with imaginary modes and those under 50 cm⁻¹ raised to that, which understates the entropy of what is loosely bound.", "°C": [200, 300, 400], "forward": {"rev-vdW-DF2_zero_point_change_to_the_top_eV": -0.09, "rev-vdW-DF2_prefactor_over_the_top_at_300_°C_per_s": "9.4e+12", "log10_rate_constant_per_s": {"rev-vdW-DF2": [-0.2, 2.2, 3.9], "r²SCAN+rVV10": [1.0, 3.2, 4.7], "optB88-vdW": [-0.7, 1.8, 3.5], "RPBE": [-1.8, 0.8, 2.7], "range": [2.8, 2.4, 2.0], "range_without_RPBE": [1.7, 1.4, 1.2]}}, "backward": {"rev-vdW-DF2_zero_point_change_to_the_top_eV": -0.02, "rev-vdW-DF2_prefactor_over_the_top_at_300_°C_per_s": "5.6e+12", "log10_rate_constant_per_s": {"rev-vdW-DF2": [0.4, 2.6, 4.1], "r²SCAN+rVV10": [1.5, 3.5, 4.9], "optB88-vdW": [-0.3, 2.0, 3.6], "RPBE": [-1.7, 0.9, 2.7], "range": [3.2, 2.6, 2.2], "range_without_RPBE": [1.8, 1.5, 1.3]}}}, "in_rev-vdW-DF2": {"apart": {"cyclo[C(CHC)CCHCHCH]*": "C to 2 Al and 1 Ru; C to 1 Al (×3)", "cyclo[CCCHCHCH]*": "C to 2 Al (×2); C to 1 Al (×2)", "CHC*": "C to 4 Al and 1 Ru; C to 1 Al"}, "along_the_path": {"before": {"eV_against_the_top_on_the_structures_mesh": -1.28, "parting_C2–C4_Å": 1.47, "bonded": "C to 2 Al and 1 Ru; C to 1 Al (×3)"}, "top": {"eV_against_the_top_on_the_structures_mesh": 0.0, "parting_C2–C4_Å": 2.1, "bonded": "C to 2 Al and 1 Ru; C to 1 Al (×3); C to 2 Al (×2)"}, "after": {"eV_against_the_top_on_the_structures_mesh": -1.03, "parting_C2–C4_Å": 3.82, "bonded": "C to 4 Al and 1 Ru; C to 2 Al (×3); C to 1 Al (×2)"}}, "at_the_top": {"bonds_to_the_slab_Å": {"C1–Al(s)": [2.03, 2.18], "C1–Ru(s)": [2.12], "C2–Al(s)": [2.17], "C4–Al(s)": [2.06, 2.44], "C5–Al(s)": [1.98, 2.38], "C6–Al(s)": [2.28], "C10–Al(s)": [2.3]}, "own_bonds_Å": {"C1–C2": 1.3, "C4–C5": 1.46, "C5–C6": 1.45, "C6–C8": 1.41, "C4–C10": 1.46, "C8–C10": 1.41}, "bader_charge_e": -3.21, "bader_charges_e": {"C1": -0.93, "C2": -0.37, "C4": -0.63, "C5": -0.75, "C6": -0.33, "C8": -0.05, "C10": -0.35}, "work_function_eV": {"clean": 3.36, "with_it": 3.4}, "d_band_centre_of_the_bonded_atoms_when_clean_eV": -1.24, "largest_move_of_a_slab_atom_Å": 0.22, "wavenumbers_cm-1": "301i 157 162 195 214 236 276 291 314 438 507 531 579 590 721 745 830 845 857 889 996 1035 1047 1097 1171 1266 1361 1375 1531 3059 3063 3100 3186", "structure_Å": "C1 0.00 0.00 0.96; C2 0.84 -0.14 1.95; H3 1.06 0.07 2.99; C4 2.40 -1.48 1.47; C5 1.60 -2.70 1.47; C6 2.35 -3.67 2.24; H7 1.97 -4.64 2.57; C8 3.52 -3.06 2.74; H9 4.26 -3.54 3.39; C10 3.60 -1.74 2.25; H11 4.30 -0.98 2.61; Ru(s) -0.18 -0.47 -1.10; Al(s) -0.70 1.69 0.09; Al(s) 2.01 0.03 0.12; Al(s) 4.39 -1.73 0.09; Al(s) 0.15 -2.70 0.13; Al(s) 2.68 -4.28 0.07"}}, "run_times": ["a search for a fragment's poses with the learned potential PET-MAD (95 atoms): 503 s on 16 vCPUs (AMD EPYC).", "a search for a step's saddles with the learned potential PET-MAD (95 atoms): 1,179 s on 16 vCPUs (AMD EPYC).", "rev-vdW-DF2 search for a saddle and its ends in our DFT code, with the learned potential PET-MAD choosing the steps, 2 runs (95 atoms): 369 to 703 s each on 16 vCPUs (AMD EPYC).", "rev-vdW-DF2 relaxation of a slab in our DFT code (84 atoms): 28 s on 16 vCPUs (AMD EPYC).", "rev-vdW-DF2 single point on a slab in our DFT code, with a search for lower electronic states, 3 runs (84 to 95 atoms): 16 to 417 s each on 16 vCPUs (AMD EPYC).", "r²SCAN+rVV10 single point on a slab in our DFT code, with a search for lower electronic states, 2 runs (84 to 95 atoms): 105 to 160 s each on 16 vCPUs (AMD EPYC).", "optB88-vdW single point on a slab in our DFT code, with a search for lower electronic states, 2 runs (84 to 95 atoms): 30 to 74 s each on 16 vCPUs (AMD EPYC).", "RPBE single point on a slab in our DFT code, with a search for lower electronic states, 2 runs (84 to 95 atoms): 25 to 30 s each on 16 vCPUs (AMD EPYC).", "searches for saddles and their ends with a learned potential, and not DFT (95 atoms): 9 s on one shared H100.", "rev-vdW-DF2 force constants of an adsorbate by finite differences in our DFT code, 2 runs (95 atoms): 551 to 603 s each on 16 vCPUs (AMD EPYC)."]}